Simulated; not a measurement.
{"formula": "LiSbF4", "space_group": "P2_13", "property": "dielectric response", "method": {"name": "r²SCAN perturbation theory, at 0 K", "program": "dft", "known_error": "In our tests against measurements, in r²SCAN, electronic permittivities of main-group and closed-shell compounds were typically 4% too high (65 crystals)."}, "notes": ["The indices and the reflectance, at normal incidence, hold well below the gap and above the vibrations, and the polarisability is by Clausius and Mossotti's relation.", "Tensors have x along a and y in the plane of a and b, and a Born tensor is that of the atom at its site's listed position, with a row for each direction of the field. An element's sites are numbered in the structure's order.", "The listed frequencies are harmonic, at Γ and transverse, with each degenerate set given once. Stability away from Γ wasn't calculated.", "The values leave out spin–orbit coupling.", "The remaining notes are on the crystal's structure and ground state.", "The gap of a halide in r²SCAN is typically 25 to 35% too narrow, by our tests."], "caution": "Some of these results are doubtful; see the notes after them.", "values": {"static_permittivity": null, "electronic_permittivity": 2.55, "ionic_permittivity": null, "refractive_index": 1.6, "principal_refractive_indices": [1.597, 1.597, 1.597], "birefringence": 0.0, "reflectance_below_the_gap": 0.053, "electronic_polarisability_Å3_per_formula_unit": 6.52, "static_permittivity_tensor": null, "electronic_permittivity_tensor": [[2.55, 0, 0], [0, 2.55, 0], [0, 0, 2.55]], "born_charges_e": [{"site": "Li", "mean": 1.17, "tensor": [[1.17, -0.04, 0.08], [0.08, 1.17, -0.04], [-0.04, 0.08, 1.17]]}, {"site": "Sb", "mean": 3.68, "tensor": [[3.68, -0.38, -0.26], [-0.26, 3.68, -0.38], [-0.38, -0.26, 3.68]]}, {"site": "F1", "mean": -1.48, "tensor": [[-1.48, 0.3, 0.39], [0.39, -1.48, 0.3], [0.3, 0.39, -1.48]]}, {"site": "F2", "mean": -1.12, "tensor": [[-0.83, 0.09, 0.18], [0.17, -0.62, -0.14], [0.34, 0.13, -1.92]]}], "infrared_active_frequencies_cm-1": [37, 73, 107, 120, 124, 166, 200, 227, 235, 269, 289, 422, 442, 489, 520, 531, 586], "permittivity_that_each_adds": null, "other_optical_frequencies_cm-1": [35, 84, 101, 120, 142, 235, 237, 272, 420, 476, 520, 568], "highest_polar_longitudinal_frequency_cm-1": 646}, "structure": {"cell": {"a": 6.845}, "sites": [["Li", "4a", 0.0837, 0.0837, 0.0837], ["Sb", "4a", 0.3999, 0.3999, 0.3999], ["F", "4a", 0.928, 0.928, 0.928], ["F", "12b", 0.039, 0.6252, 0.1806]], "relaxed_in": "r²SCAN", "starting_structure": "a calculated one from the Materials Project"}, "ground_state": {"method": "r²SCAN", "program": "dft", "energy_above_hull_meV_per_atom": 0, "magnetic_order": "none"}, "notes_on_the_results": {"notes": ["The static permittivity is too unsure to count as a result. It rests on a polar vibration so soft, at 37 cm⁻¹, that a small error in the forces would change it by more than a fifth. As calculated, the static permittivity would be 48.6. The polar vibrations' mean frequency, weighted by what each adds and taken over inverse squares, is only roughly 40 cm⁻¹.", "The lowest optical vibration's kinetic energy is 70% Sb and 29% F, and the highest one's 80% F and 11% Li.", "In this method a strain lowers the structure's energy, so it is mechanically unstable, and these values are for it undistorted.", "The remaining notes are on the crystal's structure and ground state.", "Learned potentials relaxed some other structures of this formula and put them higher, and DFT didn't calculate them, so one may still be lower."]}, "run_times": {"this_property": ["r²SCAN DFPT Γ-point phonons, permittivity and Born charges with their ground state (24 atoms, 32 k-points, further k-points of its own for the field's response): 36 s on 16 vCPUs (AMD EPYC)."]}}